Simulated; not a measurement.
{"formula": "RbSbS2", "space_group": "P-1", "property": "effective masses", "method": {"name": "r²SCAN+rVV10 without spin–orbit coupling or phonons, as the bare bands' conductivity masses, averaged over each edge's carriers at 300 K", "program": "The DFT code and BoltzTraP2 26.3.1", "known_error": "We have no test on bands as narrow as its holes', whose masses depend strongly on the functional, and whose real carriers often hop as small polarons, while in our tests the electrons' masses of 12 semiconductors were 8% off HSE06's."}, "notes": ["A carrier's mass is the harmonic mean over directions.", "The distance to the next band is the least at one k-point, among the states within 0.1 eV of the edge.", "Spin–orbit coupling on its heavy atoms can change the masses markedly.", "Coordinates of k are in the reciprocal axes of the conventional cell.", "The remaining notes are on the crystal's structure and ground state.", "A measured crystal that otherwise matches it is reported with a distortion to a lower symmetry, which the calculated one lacks.", "The gap in r²SCAN+rVV10 is typically 20 to 30% too narrow, by our tests."], "caution": "The crystal's structure or ground state is in some doubt; see the notes after the results.", "structure": {"cell": {"a": 6.449, "b": 6.466, "c": 12.098, "alpha": 101.12, "beta": 99.45, "gamma": 103.98}, "sites": [["Rb", "2i", 0.1703, 0.436, 0.3467], ["Rb", "2i", 0.2116, 0.8905, 0.078], ["Sb", "2i", 0.2848, 0.9875, 0.5871], ["Sb", "2i", 0.3054, 0.4164, 0.8462], ["S", "2i", 0.2614, 0.0236, 0.8179], ["S", "2i", 0.2918, 0.3752, 0.6239], ["S", "2i", 0.3053, 0.4224, 0.0921], ["S", "2i", 0.328, 0.983, 0.3666]], "relaxed_in": "r²SCAN+rVV10", "starting_structure": "a measured one from the Crystallography Open Database"}, "values": {"electron_mass_mₑ": 0.83, "electron_masses_by_direction_mₑ": {"at 3° from b": 0.31, "at 3° from the normal to the bc plane": 5.6, "at 10° from c": 6.7}, "electron_density_of_states_mass_mₑ": 2.7, "effective_density_of_conduction_states_at_300_K_per_cm3": 1.1e+20, "conduction_bottom_at": "near k = (0.14, −0.48, 0.26)", "distance_to_the_next_conduction_band_eV": 0.04, "hole_mass_mₑ": 4.9, "hole_masses_by_direction_mₑ": {"at 16° from the normal to the ab plane": 2.6, "at 24° from b": 7.1, "at 6° from a": 11}, "hole_density_of_states_mass_mₑ": 5.4, "effective_density_of_valence_states_at_300_K_per_cm3": 3.1e+20, "valence_top_at": "zone-boundary point k = (0.5, 0, 0)", "distance_to_the_next_valence_band_eV": 0.02}, "ground_state": {"method": "r²SCAN+rVV10", "program": "dft", "energy_above_hull_meV_per_atom": 0, "magnetic_order": "none"}, "notes_on_the_results": {"notes": ["The remaining notes are on the crystal's structure and ground state.", "The crystal's relaxation began in space group P1 with 16 atoms in the primitive cell, and ended within 0.03 Å of the higher symmetry of space group P-1.", "Only estimates put some other structures of this formula higher, so one may still be lower. They rest partly on a stored DFT result in the DFT code's r²SCAN, shifted by a fit to the scale of the DFT code's r²SCAN+rVV10, and partly on a structure that a learned potential relaxed, and DFT didn't."]}, "run_times": {"this_property": ["r²SCAN+rVV10 single point with band energies, 5 runs (16 atoms, 24 k-points): from 21 s (bands at 71 k-points) to 59 s (bands at 259 k-points) on 16 vCPUs, summing to 3.4 min.", "r²SCAN+rVV10 single point with band energies (16 atoms, 24 k-points, bands at 1 k-point): 17 s on 4 vCPUs (AMD EPYC).", "BoltzTraP2, band interpolation and Boltzmann transport (16 atoms, 7 bands, 580 irreducible k-points): 6 s on 4 vCPUs (AMD EPYC).", "Together these used 55 vCPU-minutes."]}}